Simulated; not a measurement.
{"formula": "Hf5ZrRu4", "space_group": "P4/mmm", "property": "electric field gradients and quadrupole couplings", "method": {"name": "r²SCAN", "program": "dft", "known_error": "In our tests on 74 crystals, 83 quadrupole couplings of various elements lay typically 10% from the measured ones, and within 25% four times in five, though small ones can be far off."}, "notes": ["Spin–orbit coupling is left out, which can move the gradients at and beside Hf. In our tests it moved some heavy elements' by next to nothing, and Bi's in Bi₂Se₃ by over half."], "caution": "Some of these results are doubtful; see the notes after them.", "structure": {"cell": {"a": 3.234, "c": 17.154}, "sites": [["Hf", "1a", 0, 0, 0], ["Hf", "2g", 0, 0, 0.1886], ["Hf", "2g", 0, 0, 0.3764], ["Zr", "1d", 0.5, 0.5, 0.5], ["Ru", "2h", 0.5, 0.5, 0.0941], ["Ru", "2h", 0.5, 0.5, 0.2822]], "relaxed_in": "r²SCAN", "starting_structure": "a calculated one from the Alexandria database"}, "values": {"sites": null}, "ground_state": {"method": "r²SCAN", "program": "dft", "energy_above_hull_meV_per_atom": 23, "magnetic_order": "none"}, "notes_on_the_results": {"notes": ["The gradients are for atoms at rest. Vzz is the tensor's principal value of largest size, in 10²¹ V/m², and η its asymmetry. C_Q is the size of eQVzz/h, for ¹⁷⁷Hf, which has spin 7/2 and Q = +3370 mb (Stone, IAEA, INDC(NDS)-0833, 2021). A site's number counts its element's sites in the structure's order. None is given as a value, since a gradient at Hf didn't settle.", "At Hf1, Vzz = −0.69 along c and η = 0, so ¹⁷⁷Hf has C_Q = 55.9 MHz and its highest NQR line at 12.0 MHz. A coarser mesh of k-points changes it by 17%.", "The gradient at Hf2 didn't settle, since its Vzz of about −0.20 changes by 0.13 on a coarser mesh of k-points.", "At Hf3, Vzz = +3.40 along c and η = 0, so ¹⁷⁷Hf has C_Q = 277 MHz and its highest NQR line at 59.4 MHz.", "Vzz at other sites: Zr +3.61, Ru1 −0.32, Ru2 −0.33.", "At another element's site that isn't called unsure, a coarser mesh of k-points may change the gradient by up to a quarter, or by 0.04 × 10²¹ V/m² where it is small."]}, "run_times": {"this_property": ["r²SCAN single point with electric field gradients (10 atoms, 2,166 k-points): 21 s on 16 vCPUs (AMD EPYC).", "r²SCAN single point with electric field gradients (10 atoms, 1,024 k-points): 49 s on 4 vCPUs (AMD EPYC).", "Together these used 8.9 vCPU-minutes."]}}